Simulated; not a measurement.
{"formula": "TiSnO3", "space_group": "R-3", "property": "point defect", "of": {"defect": "Eu on Sn's site"}, "method": {"name": "r²SCAN+rVV10 supercell at one k-point, searched from several starting structures in PBEsol, relaxed in VASP, given its energies by single points in our DFT code, corrected for its size, and set against HSE06's band edges", "program": "VASP 6.6.1 for the supercells' structures, with our DFT code for their energies, our DFT code for the band edges and the permittivity, and pydefect 0.10.1 for the correction", "known_error": "Levels of a 4f shell weren't checked against measurement, but in r²SCAN Eu's lay 1.1 and 2.9 eV nearer the valence band, in two crystals, than an empirical model of spectra puts them; formation energies were 0.5 eV off for Schottky and Frenkel pairs, nearly all in halides, and a like calculation of neutral oxygen vacancies was 0.8 eV off. All those tests but the oxygen vacancies' had VASP's energies for the supercells, and not our DFT code's. The cells weren't relaxed again in our DFT code, which would usually change the energies only slightly."}, "notes": ["Charges from +1 to −1 were calculated, in a supercell of 60 atoms whose images lie 10.1 Å apart. There, at one mean-value k-point, away from Γ, VASP relaxed seven defect structures with PBEsol, and then, with r²SCAN+rVV10, the best at each charge that the defect held. A relaxation stops, often at its first step in the second functional, once it is predicted to gain under 4 meV more in the first or 8 meV in the second, and that gain is counted. One that runs out of steps may have up to 50 meV left. The size correction (after Kumagai and Oba) uses a static permittivity of 10 to 30 by axis.", "Where Eu has a partly filled d or f shell, its levels are less sure, since r²SCAN misplaces such a shell. Spin–orbit coupling is left out, though it is strong in the f shell of Eu.", "O₂ is taken as no richer than at 1000 K and 1 bar, and all else is at 0 K.", "The remaining notes are on the crystal's structure and ground state.", "The gap in r²SCAN+rVV10 is typically 20 to 30% too narrow, by our tests."], "structure": {"cell": {"a": 5.061, "c": 20.541}, "sites": [["Ti", "6c", 0, 0, 0.1701], ["Sn", "6c", 0, 0, 0.393], ["O", "18f", 0.0012, 0.3554, 0.5519]], "relaxed_in": "r²SCAN+rVV10", "starting_structure": "a calculated one from the Materials Project"}, "values": {"host_band_gap_eV": 1.89, "stable_charges": [1, 0], "transition_levels": [{"charges": "+1/0", "above_valence_band_eV": 0.03, "below_conduction_band_eV": 1.86}], "formation_energy_with_fermi_level_at_valence_band_top_eV": {"+1": 1.23, "0": 1.26}, "formation_energy_with_fermi_level_in_mid_gap_eV": 1.26, "growth_for_these_energies": {"favours_the_defect": "most", "chemical_potentials_from_elements_at_0_K_eV": {"Eu": -4.66, "Sn": 0.0}, "in_equilibrium_with": ["the phases into which the crystal would decompose, in its place", "elemental Sn", "solid SnO₂ from the Materials Project", "solid TiO₂ from the Materials Project", "solid EuTiO₃ from the Materials Project"]}, "unpaired_electrons": {"+1": 6, "0": 7}}, "ground_state": {"method": "r²SCAN+rVV10", "program": "our DFT code", "energy_above_hull_meV_per_atom": 27, "magnetic_order": "none"}, "notes_on_the_results": {"notes": ["Aligned by the mean electrostatic potential, HSE06's valence-band top lies 0.17 eV below r²SCAN+rVV10's, and its conduction-band bottom 0.53 eV above r²SCAN+rVV10's, whose gap is 1.19 eV with the supercell's settings. These values leave out spin–orbit coupling, which hardly changes the ground state's gap. Unless it is said below, a deep level stays put while those edges move, so its depth changes by that edge's shift.", "The formation energies and levels are from single points in our DFT code with r²SCAN+rVV10, at the same k-point, on the structures that VASP relaxed: the perfect cell's and the defect's at charges of +1 and 0. The elements' energies are our DFT code's too, as the chemical potentials are. The structures, the spins and the orbitals that decide which states count are VASP's. So are r²SCAN's own gap and band edges above.", "At a charge of +1, with six unpaired electrons and 93% of the atoms' spin on one Eu, it has 3 O at 2.27 Å, where Sn had 3 O at 2.12 Å. At a charge of 0, with seven unpaired electrons and 97% of the atoms' spin on one Eu, it has 3 O at 2.33 Å, where Sn had 3 O at 2.12 Å, and lies 0.3 Å off the site.", "These energies put the crystal 27 meV per atom above its competing phases of other formulas, which is within the functional's error, so it is taken as level with them, which narrows the chemical potentials' range or fixes them.", "The level (+1/0) lies inside r²SCAN's own valence band, and would leave the gap if it moved with that edge to HSE06's. The level (+1/0) lies so near the valence-band top that the charge +1 may not be stable. Each charge's spin was set by Hund's rule. Only the nearest neighbours are listed, so longer bonds may be left out."]}, "run_times": {"this_property": ["Our DFT code, r²SCAN single point, 2 runs (10 atoms): 6 s (81 k-points) and 10 s (256 k-points) on 4 vCPUs (AMD EPYC).", "Our DFT code, r²SCAN single point with band energies, 3 runs (10 atoms, 81 k-points): from 8 s (bands at 33 k-points) to 10 s (bands at 69 k-points) on 4 vCPUs (AMD EPYC), summing to 26 s.", "Our DFT code, HSE06 single point with band energies (10 atoms, 108 k-points, bands at 2 k-points): 52 s on 16 vCPUs (Intel Xeon).", "Our DFT code, r²SCAN single point with band energies (10 atoms, 196 k-points, bands at 4 k-points): 5 s on 4 vCPUs (AMD EPYC 9R45).", "Our DFT code, r²SCAN DFPT Γ-point phonons, permittivity and Born charges with their ground state (10 atoms, 108 k-points, further k-points of its own for the field's response): 67 s on 4 vCPUs (Intel Xeon 6975P-C).", "pydefect, finite-size charge corrections, 6 runs: 2 to 3 s each on 4 vCPUs, summing to 13 s.", "Our DFT code, r²SCAN+rVV10 single point, 3 runs (60 atoms, 1 k-point): from 17 s to 2.5 min (spin-polarised, charged cell) on 4 vCPUs (Intel Xeon), summing to 4.5 min.", "Our DFT code, r²SCAN+rVV10 single point with band energies (10 atoms, 196 k-points, bands at 4 k-points): 11 s on 4 vCPUs (Intel Xeon).", "Its runs, timed or not, include those on the perfect crystal, and any on an element, but not those behind its hull of competing phases."]}}